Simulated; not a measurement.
{"formula": "Ba2Cu2NpS5", "space_group": "C2/m", "property": "electric field gradients and quadrupole couplings", "method": {"name": "r²SCAN", "program": "dft", "known_error": "In our tests on 74 crystals, none a known magnet or with a U, 83 quadrupole couplings lay typically 10% from the measured ones, but small ones can be far off, and in four salts with nearly degenerate d orbitals Fe's Mössbauer splittings were mostly 1.6 to 3 times too large."}, "notes": ["The gradients are for atoms at rest. Vzz is the tensor's principal value of largest size. A coupling is the size of eQVzz/h, for the isotope's tabulated quadrupole moment Q (Stone, IAEA, INDC(NDS)-0833, 2021). A site's number counts its element's sites in the structure's order.", "Spin–orbit coupling is left out, which can move the gradients at and beside Np. In our tests it moved some heavy elements' by next to nothing, and Bi's in Bi₂Se₃ by over half.", "The gradients are those of the magnetic state, whose order, uneven filling of the orbitals or slight distortion can give a site a gradient or an asymmetry that the structure's symmetry forbids. Where it makes a site's atoms differ, the largest is given. An NQR line leaves out the hyperfine field of that order, which would split it.", "The remaining notes are on the crystal's structure and ground state.", "A partly filled 5f shell has several states in r²SCAN, and a calculation can end in one that is up to 0.1 eV per atom above the lowest, with another gap and another ranking of the magnetic orders.", "The ground state's moments on neptunium are the spins alone, without the orbital moments that spin–orbit coupling brings. The real moments on neptunium, and their order, may be quite different, or they may vanish.", "r²SCAN puts the filled 5f levels of neptunium too high and the empty ones too low, so the real gap may be much wider than r²SCAN's.", "With spin–orbit coupling a gap in r²SCAN is usually too narrow, so it needn't be nearer the real one than the gap without.", "r²SCAN can choose the wrong magnetic order, or give one to a crystal that really has none."], "caution": "Some of these results are doubtful; see the notes after them.", "structure": {"cell": {"a": 13.639, "b": 4.076, "c": 9.35, "beta": 115.97}, "sites": [["Ba", "4i", 0.1769, 0, 0.6986], ["Cu", "4i", 0.4472, 0, 0.7025], ["Np", "2a", 0, 0, 0], ["S", "2d", 0, 0.5, 0.5], ["S", "4i", 0.1432, 0, 0.3071], ["S", "4i", 0.3891, 0, 0.0649]], "relaxed_in": "r²SCAN", "starting_structure": "a calculated one, made by putting other elements into a structure from the Materials Project or the Crystallography Open Database and relaxing it with the learned potential PET-OMat"}, "values": {"sites": {"Ba": {"Vzz_1e21_V_per_m2": -5.75, "asymmetry": 0.83, "isotope": "137Ba", "quadrupole_coupling_size_MHz": 32.8, "highest_NQR_line_MHz": 18.2}, "Cu": {"Vzz_1e21_V_per_m2": 1.89, "asymmetry": 0.07, "Vzz_axis": "towards a neighbouring S", "isotope": "63Cu", "quadrupole_coupling_size_MHz": 10.0, "highest_NQR_line_MHz": 5.03}, "Np": {"Vzz_1e21_V_per_m2": null}, "S1": {"Vzz_1e21_V_per_m2": 7.77, "asymmetry": 0.31, "isotope": "33S", "quadrupole_coupling_size_MHz": 13.0, "highest_NQR_line_MHz": 6.62}, "S2": {"Vzz_1e21_V_per_m2": 5.17, "asymmetry": 0.45, "isotope": "33S", "quadrupole_coupling_size_MHz": 8.68, "highest_NQR_line_MHz": 4.48}, "S3": {"Vzz_1e21_V_per_m2": 3.45, "asymmetry": 0.13, "isotope": "33S", "quadrupole_coupling_size_MHz": 5.78, "highest_NQR_line_MHz": 2.9}}}, "ground_state": {"method": "r²SCAN", "program": "dft", "energy_above_hull_meV_per_atom": 0, "magnetic_order": "antiferromagnetic", "kind_of_order_is_decided_in_this_method": false}, "notes_on_the_results": {"notes": ["In 10²¹ V/m², Vzz comes out as +14.9 (asymmetry 0.55) at Np. That isn't given as a value, since the f shell may be partly filled, and this calculation can't be relied on for which of its orbitals are filled.", "By Löwdin's projections, Cu's d orbitals hold 9.74 electrons, and dxy + dx²−y² − (dxz + dyz)/2 − dz² is +0.02, with z along the axis of Vzz. These counts move charge from anions to cations, so they compare only between sites with like neighbours, and to about 0.03 electron. A positive imbalance makes Vzz more positive, but uneven p orbitals, which aren't counted, often outweigh it.", "Where the asymmetry is near 1, Vzz's sign and axis say little.", "The remaining notes are on the crystal's structure and ground state.", "The magnetic order is undecided, since the lowest states are too close to rank with confidence.", "The gap depends on the order: in r²SCAN and on the same k-points, another state, with a net moment of 3.0 μB per formula unit, has a gap that is 0.07 eV narrower."]}, "run_times": {"this_property": ["r²SCAN single point with electric field gradients (20 atoms, 96 k-points, spin-polarised): 64 s on 16 vCPUs (AMD EPYC).", "r²SCAN single point (20 atoms, 96 k-points, spin-polarised): 1.8 min on 16 vCPUs (AMD EPYC).", "Together these used 45 vCPU-minutes."]}}